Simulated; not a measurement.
{"formula": "CsCoUS3", "space_group": "Cmcm", "property": "orbital make-up of the electronic states", "method": {"name": "r²SCAN+rVV10, with Löwdin's projections of the states", "program": "our DFT code", "known_error": "In our tests on 61 crystals, our DFT code and VASP agreed within 0.05 eV on a centre and 1 point on a share nine times in ten, but another choice of orbitals often changes a share by 10 to 60% of itself, and typically moves a centre by 0.1 eV, or by 0.3 for an early metal's d and 0.7 for a metal's p."}, "notes": ["Our DFT code projects the states on free atoms' orbitals, made orthogonal by Löwdin's method, and our own script averages over energy, so counts and shares are approximate.", "A shell's centre is the mean energy of the middle 80% of its filled states, over all its element's atoms, and its marks are the means around their 10% and 90% points. Its count includes its share of the bonds, so a formally empty shell has one too.", "Energies are from the Fermi level, and states are counted down to −12 eV, or −17 for Cs 5p, U 6d and S 3p. A shell may have gaps between its marks, so its centre is a mean and needn't be a level. Weight in a distant band can pull a mark far out, and the centre too.", "In reality the 5f states of U are much changed by spin–orbit coupling and by correlation, which are left out, so their figures are only a rough guide.", "Densities of states are of both spins, and are converged to about 5%, except beside narrow peaks and in dips. Those at the Fermi level are averaged over about 0.1 eV, so beside a steep edge they take in its tail.", "The empty d shell of Cs isn't projected on, though those of Ca, Sr and Ba are. So the other atoms' figures take in part of that weight, and can read up to about a fifth higher than they would beside one of those three.", "The rest of the states lies in shells that aren't named, such as most elements' outer s, or in no orbital, as between the atoms. Most metals' empty p shells aren't projected on, so their neighbours' counts and shares take in part of that weight.", "The d shell of U is wide enough to take in part of the neighbours' states, so its weight in the filled states and at the Fermi level can be too high.", "These states are calculated without spin–orbit coupling, which would split Cs 5p.", "The remaining notes are on the crystal's structure and ground state.", "A partly filled 5f shell has several states in r²SCAN, and a calculation can end in one that is up to 0.1 eV per atom above the lowest, with another gap and another ranking of the magnetic orders.", "The ground state's moments on uranium are the spins alone, without the orbital moments that spin–orbit coupling brings. The real moments on uranium, and their order, may be quite different, or they may vanish.", "r²SCAN puts the filled 5f levels of uranium too high and the empty ones too low, which can close a gap, and then makes its magnetic order unreliable.", "r²SCAN+rVV10 can give a metal moments that are too large, or that the real one lacks, and can choose the wrong order."], "structure": {"cell": {"a": 3.925, "b": 15.288, "c": 10.338}, "sites": [["Cs", "4c", 0, 0.2652, 0.25], ["Co", "4c", 0, 0.5419, 0.25], ["U", "4a", 0, 0, 0], ["S", "4c", 0, 0.9518, 0.25], ["S", "8f", 0, 0.3834, 0.56]], "relaxed_in": "r²SCAN+rVV10", "starting_structure": "a calculated one from the Alexandria database"}, "values": {"filled_shells": {"Cs 5p": {"electrons_per_atom": 6.0, "centre_eV": -9.35, "lower_mark_eV": -9.8, "upper_mark_eV": -8.8}, "Co 3d": {"electrons_per_atom": 7.6, "centre_eV": -2.53, "lower_mark_eV": -4.7, "upper_mark_eV": -1.0}, "U 6d": {"electrons_per_atom": 2.5, "centre_eV": null, "lower_mark_eV": null, "upper_mark_eV": -1.7}, "U 5f": {"electrons_per_atom": 3.0, "centre_eV": -1.02, "lower_mark_eV": -3.5, "upper_mark_eV": -0.2}, "S 3p": {"electrons_per_atom": 4.6, "centre_eV": -3.85, "lower_mark_eV": -5.3, "upper_mark_eV": -2.1}}, "states_at_the_fermi_level_per_eV_per_atom": 0.26, "mean_states_per_eV_per_atom_in_ranges_from_the_fermi_level": {"−1.5 to 0 eV": 0.59, "−0.3 to 0 eV": 0.33, "0 to 0.3 eV": 0.21, "0 to 1.5 eV": 0.7}, "shares_at_the_fermi_level_percent": {"U 5f": 69, "Co 3d": 11, "S 3p": 8, "U 6d": 8, "the rest": 4}, "states_at_the_fermi_level_per_eV_per_atom_of_its_element": {"Co 3d": 0.17, "U 6d": 0.12, "U 5f": 1.1, "S 3p": 0.042}}, "ground_state": {"method": "r²SCAN+rVV10", "program": "our DFT code", "energy_above_hull_meV_per_atom": null, "magnetic_order": "ferrimagnetic", "kind_of_order_is_decided_in_this_method": false}, "notes_on_the_results": {"notes": ["Part of U 6d lies far down, among the s bands, which pull its lower mark down to −13.6 eV, and can pull its centre too, which comes out at −5.39 eV, so neither is given as a value.", "Within 1.5 eV of the Fermi level the density of states, per eV and atom and averaged over about 0.1 eV, is highest (1.78) at the upper end of that range. Within 1.5 eV of the Fermi level it is lowest (0.17) at +0.35 eV.", "The remaining notes are on the crystal's structure and ground state.", "Without a U, r²SCAN+rVV10 can turn an insulating sulfide or selenide with moments into a metal, as r²SCAN did GaV₄S₈ in our tests.", "The d and f electrons can settle in several states here, and a plain start needn't reach the lowest. So after a first relaxation and search of the magnetic orders, our DFT code searched for it, on coarse settings and with no symmetry imposed. The r²SCAN+rVV10 structure and order were then found again, starting from that search's orbitals. A lower state may still exist, as in a larger cell. The crystal isn't compared with competing phases, since their orbitals weren't searched in that way. The ground state wasn't run with spin–orbit coupling."]}, "run_times": {"this_property": ["Our DFT code, r²SCAN+rVV10 single point with density of states (12 atoms, 324 k-points, 2,023-point k-mesh for the density of states, spin-polarised): 2.4 min on 16 vCPUs (Intel Xeon)."]}}